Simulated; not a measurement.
{"formula": "V3MoRh2", "space_group": "Cmmm", "property": "magnetic ground state among collinear orders", "method": {"name": "r²SCAN", "program": "dft", "known_error": "On metals of V to Ni other than oxides and halides in our tests, it told rightly whether a magnet has a net moment or is an antiferromagnet in 82 of 96, made strong magnets' net moments 14% too large on average, and gave moments to 13 of 22 that have no magnetic order. Its competing phases and elements may have used any of our builds. Put on one zero, their energies agreed within 0.13 meV per atom in nine of ten, but about one magnetic run in fifty ended in another state."}, "notes": ["The moments are spins alone, and a site's is that within a sphere whose radius is about 0.4 of its atom's shortest bond.", "A label such as V1 counts that element's sites, in the structure's order.", "The polarisation is averaged over about 0.1 eV.", "Moments that are too large can reverse the polarisation's sign, as they do in iron.", "In our tests r²SCAN made most magnetic metals' net moments too large, a few by over half. A weak moment can be several times too large, and even a large one may not be real."], "caution": "Some of these results are doubtful; see the notes after them.", "structure": {"cell": {"a": 4.286, "b": 12.869, "c": 6.072}, "sites": [["V", "4k", 0, 0, 0.2484], ["V", "8n", 0, 0.3316, 0.2437], ["Mo", "4i", 0, 0.1645, 0], ["Rh", "2b", 0.5, 0, 0], ["Rh", "2c", 0.5, 0, 0.5], ["Rh", "4j", 0, 0.1682, 0.5]], "relaxed_in": "r²SCAN", "starting_structure": "a calculated one from the Alexandria database"}, "values": {"magnetic_order": "ferromagnetic", "kind_of_order_is_decided_in_this_method": true, "net_moment_μB_per_formula_unit": 2.95, "magnetisation_T": 0.41, "site_moments_μB": {"V1": 1.08, "V2": 0.87, "Mo": -0.47, "Rh1": 0.3, "Rh2": 0.28, "Rh3": 0.19}, "spin_polarisation_at_fermi_level_percent": 77, "list_of_orders": [{"order": "parallel spins", "energy_meV_per_magnetic_atom": 0}, {"order": "spins opposed in all of the Mo–V1 pairs at 2.60 Å, 5/6 of the Mo–V2 pairs at 2.61 Å, none of the V2–V2 pairs at 2.96 Å, half at 3.00 Å and none of the V1–V1 pairs at 3.06 Å (0.2 to 0.5 μB on Mo)", "energy_meV_per_magnetic_atom": 17.7}, {"order": "spins opposed in all of the Mo–V1 pairs at 2.60 Å, 2/3 of the Mo–V2 pairs at 2.61 Å, none of the V2–V2 pairs at 2.96 Å, all at 3.00 Å and none of the V1–V1 pairs at 3.06 Å (0.2 μB on Mo)", "energy_meV_per_magnetic_atom": 30}]}, "ground_state": {"method": "r²SCAN", "program": "dft", "energy_above_hull_meV_per_atom": 81}, "notes_on_the_results": {"notes": ["By their coarse meshes of k-points, the list's energies can be several meV off.", "The opposed moments on Mo are too small to count in the order's name, and over 0.5 μB they would make it ferrimagnetic.", "This is the lowest state found from 32 collinear starts. The list's distances and energies, per V, are from rougher runs with fewer k-points, on the structure relaxed from parallel spins. With the two compared states relaxed and with the full k-points, the best other state of short period (spins opposed in all of the Mo–V1 pairs at 2.60 Å, 2/3 of Mo–V2 at 2.61 Å, none of V2–V2 at 2.96 Å, all at 3.00 Å and none of V1–V1 at 3.06 Å) lies 26 meV per V higher. An order that turns over less often, as with two layers up and two down, or unevenly, as with one spin in four, lies closer to parallel spins, at +15.1 meV per V with the full k-points, but isn't counted as the best other state. The list leaves out further states, from +39 up."]}}